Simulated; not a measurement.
{"formula": "Sr2Ca", "space_group": "I4/mmm", "property": "electric field gradients and quadrupole couplings", "method": {"name": "r²SCAN", "program": "dft", "known_error": "In our tests on 74 crystals, none a known magnet or with a U, 83 quadrupole couplings lay typically 10% from the measured ones, but small ones can be far off, and in four salts with nearly degenerate d orbitals Fe's Mössbauer splittings were mostly 1.6 to 3 times too large."}, "notes": ["The gradients are for atoms at rest. Vzz is the tensor's principal value of largest size. A coupling is the size of eQVzz/h, for the isotope's tabulated quadrupole moment Q (Stone, IAEA, INDC(NDS)-0833, 2021).", "The gradients are those of the magnetic state, whose order, uneven filling of the orbitals or slight distortion can give a site a gradient or an asymmetry that the structure's symmetry forbids. Where it makes a site's atoms differ, the largest is given. An NQR line leaves out the hyperfine field of that order, which would split it."], "caution": "Some of these results are doubtful; see the notes after them.", "values": {"sites": {"Sr": {"Vzz_1e21_V_per_m2": -0.43, "asymmetry": 0.0, "isotope": "87Sr", "quadrupole_coupling_size_MHz": 3.21, "highest_NQR_line_MHz": 0.535}, "Ca": {"Vzz_1e21_V_per_m2": 0.24, "asymmetry": 0.0, "Vzz_axis": "along c", "isotope": "43Ca", "quadrupole_coupling_size_MHz": 0.24, "highest_NQR_line_MHz": 0.051}}}, "structure": {"cell": {"a": 4.223, "c": 17.523}, "sites": [["Sr", "4e", 0, 0, 0.3393], ["Ca", "2a", 0, 0, 0]], "relaxed_in": "r²SCAN", "starting_structure": "a calculated one from the Alexandria database"}, "ground_state": {"method": "r²SCAN", "program": "dft", "energy_above_hull_meV_per_atom": 26, "magnetic_order": "ferromagnetic", "kind_of_order_is_decided_in_this_method": false}, "notes_on_the_results": {"notes": ["At Sr, a coarser mesh of k-points may change the gradient by up to a quarter, or by 0.04 × 10²¹ V/m² where it is small.", "The remaining notes are on the crystal's structure and ground state.", "The crystal lies 26 meV per atom above another structure of this formula, one from our own calculations in space group P-3m1.", "The magnetic order is undecided, since no order with opposed spins was tried. DFT often gives a metal weak moments that the real one lacks, so this one's may not be real."]}, "run_times": {"this_property": ["r²SCAN single point with electric field gradients, 2 runs (3 atoms, spin-polarised): 31 s (2,700 k-points) and 43 s (6,561 k-points) on 16 vCPUs (AMD EPYC)."]}}